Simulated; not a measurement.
{"formula": "GaMoO4", "space_group": "I4_1md", "property": "magnetic ordering temperature, exchange couplings and magnons", "method": {"name": "r²SCAN+U (U = 2.7 eV on Mo) fit to collinear orders' energies, with a classical Monte Carlo", "program": "The DFT code and UppASD 6.0.2", "known_error": "On oxides and fluorides with a U it was mostly too low, and came within a quarter of the measured ordering temperature for 7 of 9 in our first test but only 1 of 11 in a second, where it gave 0.1 to 2 times the measured one, and it was far too high for a ferromagnetic iodide."}, "notes": ["The couplings are from the energies of collinear orders, with the relaxed crystal held. 13 runs were made, in cells of up to 24 atoms. The k-meshes have 36 to 72 points.", "The magnons are from linear spin-wave theory without anisotropy.", "The Curie–Weiss temperature is much rougher than an ordering temperature, and can have the wrong sign where couplings compete.", "A coupling's neighbours are the number of such pairs that an atom of its first site has, on average.", "With the same couplings, quantum spins S would have mean-field and Curie–Weiss temperatures (S + 1)/S times as large as these classical ones.", "With a U the couplings and magnons may still be too strong. Classical spins order too low, which can hide that in the temperature.", "The remaining notes are on the crystal's structure and ground state.", "The gap in r²SCAN+U may be too narrow, but a U on Mo or W can also open a gap in a crystal that is really a metal.", "r²SCAN+U can choose the wrong magnetic order, or give one to a crystal that really has none.", "A U can give moments to a compound with one d electron that really has none, as it does the metal SrVO₃, and VO₂, whose ions really pair."], "values": {"neel_temperature_K": 20, "mean_field_temperature_K": 32, "curie_weiss_temperature_K": -41, "model_keeps_the_order": true, "magnon_bandwidth_meV": 21, "fastest_magnon_speed_km_per_s": 6.5, "slowest_magnon_speed_km_per_s": 2.7, "mean_spins_with_what_they_induce_μB": {"Mo": 1.0}, "chief_couplings": [{"pair": "Mo–Mo", "distance_Å": 3.56, "neighbours": 4, "spins": "opposed", "J_meV": -1.84}, {"pair": "Mo–Mo", "distance_Å": 5.49, "neighbours": 8, "spins": "parallel", "J_meV": 0.08}, {"pair": "Mo–Mo", "distance_Å": 5.65, "neighbours": 4, "spins": "opposed", "J_meV": -0.5}, {"pair": "Mo–Mo", "distance_Å": 6.2, "neighbours": 2, "spins": "parallel", "J_meV": -0.77}, {"pair": "Mo–Mo", "distance_Å": 6.41, "neighbours": 2, "spins": "parallel", "J_meV": -0.12}]}, "structure": {"cell": {"a": 6.411, "c": 6.196}, "sites": [["Ga", "4a", 0, 0, 0], ["Mo", "4a", 0, 0, 0.4819], ["O", "8b", 0, 0.1938, 0.2479], ["O", "8b", 0, 0.206, 0.7631]], "relaxed_in": "r²SCAN+U (U = 2.7 eV on Mo)", "starting_structure": "a calculated one from the Alexandria database"}, "ground_state": {"method": "r²SCAN+U", "program": "dft", "energy_above_hull_meV_per_atom": 20, "magnetic_order": "antiferromagnetic"}, "notes_on_the_results": {"notes": ["They are fitted to E = −Σ J e·e over pairs of unit vectors, so a positive J favours parallel spins. There are 6 couplings, out to 6.4 Å, which take in those of longer bonds. Of the couplings, 1 is too small to tell from none, and taken as none. The fit misses the energies by 0.03 meV per spin, where those energies span 9.4 meV per spin.", "All of one atom's couplings add up to: Mo +8.22 meV. In such a sum each counts as positive where it favours this order. In the model, parallel spins lie 9.3 meV per spin above this order, with the structure held.", "In the model this order is stable against every small turn, so no spiral, canting or other order lies lower."]}, "run_times": {"this_property": ["r²SCAN+U single point, 6 runs (spin-polarised): from 11 s (12 atoms, 72 k-points) to 36 s (24 atoms, 48 k-points) on 4 vCPUs (AMD EPYC), summing to 2.2 min.", "r²SCAN+U single point, 7 runs (24 atoms, 48 k-points, spin-polarised): 10 to 15 s each on 16 vCPUs (AMD EPYC), summing to 86 s.", "UppASD, classical Heisenberg Monte Carlo temperature scan with the model's ground state and spin waves (2 spins and 20 couplings per cell, supercells of some thousands of spins): 22 s on 16 vCPUs (AMD EPYC).", "Together these used 38 vCPU-minutes."]}}